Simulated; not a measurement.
{"formula": "PuBrCl3", "space_group": "Cmcm", "property": "effective masses", "method": {"name": "r²SCAN+rVV10 without spin–orbit coupling or phonons, as the bare bands' conductivity masses, averaged over each edge's carriers at 300 K", "program": "The DFT code and BoltzTraP2 26.3.1"}, "notes": ["A carrier's mass is the harmonic mean over directions.", "The distance to the next band is the least at one k-point, among the states within 0.1 eV of the edge.", "A density-of-states mass is that of one band with both spins which would hold as many carriers.", "The moments are held in their order, which a real crystal may have lost at 300 K. Another order, even of nearly the same energy, can halve or double a heavy mass.", "In reality an actinide's 5f bands are much changed by spin–orbit coupling and by correlation, which are left out, so the figures for any edge that is made of them are only a rough guide.", "Coordinates of k are in the reciprocal axes of the conventional cell.", "The remaining notes are on the crystal's structure and ground state.", "A partly filled 5f shell has several states in r²SCAN, and a calculation can end in one that is up to 0.1 eV per atom above the lowest, with another gap and another ranking of the magnetic orders.", "r²SCAN puts the filled 5f levels of plutonium too high and the empty ones too low, so the real gap may be much wider than r²SCAN's, as it was by 1.5 to 2 eV in our tests of three dioxides.", "r²SCAN+rVV10 can choose the wrong magnetic order, or give one to a crystal that really has none."], "caution": "Some of these results are doubtful; see the notes after them.", "structure": {"cell": {"a": 8.157, "b": 8.854, "c": 8.325}, "sites": [["Pu", "4c", 0, 0.0051, 0.25], ["Br", "4c", 0, 0.7047, 0.25], ["Cl", "4c", 0, 0.2867, 0.25], ["Cl", "8e", 0.2076, 0, 0]], "relaxed_in": "r²SCAN+rVV10", "starting_structure": "a calculated one from the Alexandria database"}, "values": {"electron_mass_mₑ": 3.6, "electron_masses_by_direction_mₑ": {"along b": 1.8, "along c": 4.6, "along a": 15}, "electron_density_of_states_mass_mₑ": 3.9, "effective_density_of_conduction_states_at_300_K_per_cm3": 1.9e+20, "conduction_bottom_at": "zone-boundary point k = (0.5, 0.5, 0)", "distance_to_the_next_conduction_band_of_its_spin_eV": 0.0, "distance_to_the_conduction_bottom_of_the_other_spin_eV": 1.31, "hole_mass_mₑ": 3.4, "hole_masses_by_direction_mₑ": {"along b": 1.4, "along a": 13, "along c": 20}, "hole_density_of_states_mass_mₑ": 4.2, "effective_density_of_valence_states_at_300_K_per_cm3": 2.1e+20, "valence_top_at": "Γ", "distance_to_the_next_valence_band_of_its_spin_eV": 0.0, "distance_to_the_valence_top_of_the_other_spin_eV": 0.37}, "ground_state": {"method": "r²SCAN+rVV10", "program": "dft", "energy_above_hull_meV_per_atom": 59, "magnetic_order": "ferromagnetic", "kind_of_order_is_decided_in_this_method": false}, "notes_on_the_results": {"notes": ["HSE06 puts the valence top at zone-boundary point k = (0, 1, 0), so the holes' masses may differ from these.", "The gap of these bands, 0.94 eV, is well under HSE06's, 1.93, so their edges may be other states than the real ones, or have other shapes.", "The remaining notes are on the crystal's structure and ground state.", "The crystal's relaxation began in space group P2_1/m with 10 atoms in the primitive cell, and ended within 0.03 Å of the higher symmetry of space group Cmcm.", "The ground state's moments on plutonium are the spins alone, without the orbital moments that spin–orbit coupling brings. The real moments on plutonium, and their order, may be quite different, or they may vanish.", "The magnetic order is undecided, since the lowest states are too close to rank with confidence.", "The gap depends on the order: in r²SCAN+rVV10 and on the same k-points, another state, with opposed spins and no net moment, has a gap that is 0.14 eV wider."], "on_the_method": {"known_error": "We have no test on magnets or on bands as narrow as its electrons' and holes', whose masses depend strongly on the functional, and whose real carriers often hop as small polarons."}}, "run_times": {"this_property": ["r²SCAN+rVV10 single point with band energies, 5 runs (10 atoms, 144 k-points, spin-polarised): from 22 s (bands at 58 k-points) to 2.1 min (bands at 266 k-points) on 16 vCPUs, summing to 5.5 min.", "BoltzTraP2, band interpolation and Boltzmann transport (10 atoms, 13 bands, 580 irreducible k-points): 5 s on 4 vCPUs (AMD EPYC).", "Together these used 88 vCPU-minutes."]}}